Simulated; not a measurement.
{"series": "Liners between two crystals of IrAl(110)", "what_changes": "the liner, which is one sheet, a film of about 1 nm, or a few such films", "about": "These values are gathered from the members' own records, and the series may have further members that aren't given here. A pair of members is compared in the methods that have both. The methods disagree on it if two put it in opposite orders, each by more than any stated margin, and it's otherwise too close to tell if one is within that margin. Signs are counted likewise. A percentage is null where the mean size is within the margin. Agreement between methods doesn't show that they're right.", "quantities": [{"quantity": "the specific resistance at 300 K, in fΩ m²", "methods_and_checks": [{"for": ["4 atomic planes of Ru(0001)", "4 atomic planes of Ta(110)", "4 atomic planes of TiN(001)", "7 atomic planes of N-terminated TiN(111)", "7 atomic planes of N-terminated rock-salt TaN(111)", "7 atomic planes of Ta-terminated rock-salt TaN(111)", "7 atomic planes of Ti-terminated TiN(111)", "one sheet of graphene"], "about": "Landauer transmission at zero bias between perfect leads, by plane-wave DFT, with every method on one structure. The value is 1/G − (1/G₁ + 1/G₂)/2, where G₁ and G₂ are the ballistic conductances of the two leads alone. This method missed its lab check. On sharp joins of 27 pairs of elemental metals, the main method differed from the resistances measured in cold, mostly sputtered multilayers by a factor of 1.8 on average, with 16 too high, and several off by over threefold. A magnet counted by a quarter of the sum of its two spins' resistances. Without the 4 pairs that mix most in those samples the mean factor was 1.6. Where two pairs' measurements differ by over 75%, it ordered them rightly 83% of the time. Through a layer of h-BN it was many orders of magnitude under the one measurement, whose transferred sheet may not have been in clean contact. We found no usable measurement for a conducting liner, a residue or a compound's join."}, {"for": ["about 10 Å of melt-quenched TaN", "about 10 Å of melt-quenched TiN"], "about": "Landauer transmission at zero bias between perfect leads, by plane-wave DFT, with every method on one structure. The value is 1/G − (1/G₁ + 1/G₂)/2, where G₁ and G₂ are the ballistic conductances of the two leads alone. Each quenched film is another random sample. In our first ten, a film's three samples spanned a median 19% in resistance, and 5% (but up to 42%) in rigid work. So a difference of that size between members may be chance, however well the methods agree on it. This method missed its lab check. On sharp joins of 27 pairs of elemental metals, the main method differed from the resistances measured in cold, mostly sputtered multilayers by a factor of 1.8 on average, with 16 too high, and several off by over threefold. A magnet counted by a quarter of the sum of its two spins' resistances. Without the 4 pairs that mix most in those samples the mean factor was 1.6. Where two pairs' measurements differ by over 75%, it ordered them rightly 83% of the time. Through a layer of h-BN it was many orders of magnitude under the one measurement, whose transferred sheet may not have been in clean contact. We found no usable measurement for a conducting liner, a residue or a compound's join."}], "members": [{"member": "4 atomic planes of Ru(0001)", "note": "5:10:5 cells of IrAl:Ru:IrAl, with their closest rows 0° apart and strains of up to 3.2%.", "r²SCAN": 8.95, "PBEsol": 7.88, "LAK": 11.3, "PBEsol+SOC": 11.1}, {"member": "4 atomic planes of Ta(110)", "note": "4:6:4 cells of IrAl:Ta:IrAl, with their closest rows 16° apart and strains of up to 3.1%.", "r²SCAN": 12.2, "PBEsol": 10.6, "LAK": 17.4, "PBEsol+SOC": 11.5}, {"member": "4 atomic planes of TiN(001)", "note": "7:10:7 cells of IrAl:TiN:IrAl, with their closest rows of metal atoms 9° apart and strains of up to 0.6%.", "r²SCAN": 13.7, "PBEsol": 11.3, "LAK": 17.6, "PBEsol+SOC": 14.9}, {"member": "7 atomic planes of N-terminated TiN(111)", "note": "6:10:6 cells of IrAl:TiN:IrAl, with their closest rows of metal atoms 19° apart and strains of up to 1.3%. Other forms, in r²SCAN: 9.5 (0.04 J/m² higher).", "r²SCAN": 9.17, "PBEsol": 7.69, "LAK": 11.5, "PBEsol+SOC": 10.5}, {"member": "7 atomic planes of N-terminated rock-salt TaN(111)", "note": "8:12:8 cells of IrAl:TaN:IrAl, with their closest rows of metal atoms 7° apart and strains of up to 3.2%. At the TaN's face with the lower IrAl, 8 of the outer plane's 12 Ta atoms in a repeat lie 1.8 to 2.2 Å out from their sites, beyond the outer N plane's mean height. So that face is N-terminated only as it was cut. Beneath that N plane, one level of the TaN is crossed by only 12 Ta–N bonds under 2.6 Å, for the crystal's 36. At the TaN's face with the upper IrAl, 7 of the outer plane's 12 Ta atoms in a repeat lie 1.8 to 2.3 Å out from their sites, beyond the outer N plane's mean height. So that face is N-terminated only as it was cut. Beneath that N plane, one level of the TaN is crossed by only 15 Ta–N bonds under 2.6 Å, for the crystal's 36. In single points by PBEsol, a form with whole crystals is lower. The TaN is partly rebuilt, with its atoms 0.6 Å from its crystal's sites on average, and up to 2.3 Å. In r²SCAN and LAK: the sum over k-points may be over 5% off. In r²SCAN, PBEsol and LAK: under 1% of the channels pass, so this is tunnelling, for which the method gives only trends and orders of magnitude. Other forms, in r²SCAN: 51 (0.03 J/m² higher) and 17.7 (0.40 J/m² higher, the lowest with whole crystals). In r²SCAN a form that is only 0.033 J/m² higher has 0.04 times this resistance, so the value hangs on which of them forms. In r²SCAN its transmission changes by a factor of 2.8 within 0.1 eV of the Fermi level, so its resistance may be sensitive to the smearing and the functional.", "r²SCAN": 1160.0, "PBEsol": 351.0, "LAK": 2400.0}, {"member": "7 atomic planes of Ta-terminated rock-salt TaN(111)", "note": "8:12:8 cells of IrAl:TaN:IrAl, with their closest rows of metal atoms 7° apart and strains of up to 3.2%. The TaN is buckled or distorted, with its atoms 0.3 Å from its crystal's sites on average, and up to 0.7 Å. These values are for the TaN's ideal Ta face. The lowest form that we found with N moved out from beneath such a face (1 N at the upper face, where each plane has 12 sites) is 0.14 J/m² higher in r²SCAN (3% of that interface's work).", "r²SCAN": 26.7, "PBEsol": 21.0, "LAK": 25.7}, {"member": "7 atomic planes of Ti-terminated TiN(111)", "note": "6:10:6 cells of IrAl:TiN:IrAl, with their closest rows of metal atoms 19° apart and strains of up to 1.3%.", "r²SCAN": 10.3, "PBEsol": 9.23, "LAK": 11.8, "PBEsol+SOC": 12.8}, {"member": "about 10 Å of melt-quenched TaN", "note": "The film is disordered, apart from any layering: in its most ordered slice of 16 heavy atoms, the strongest Bragg peak off the normal has 0.79 of a lattice's amplitude, against 0.69 for random places. Of its 32 N atoms, the lower lead bonds to 1 and the upper to 1. Other samples, in r²SCAN: 11.1 (0.59 J/m² higher) and 27.2 (0.72 J/m² higher).", "r²SCAN": 16.8, "PBEsol": 15.1, "LAK": 20.8, "PBEsol+SOC": 16.5}, {"member": "about 10 Å of melt-quenched TiN", "note": "The film is disordered, apart from any layering: in its most ordered slice of 16 heavy atoms, the strongest Bragg peak off the normal has 0.80 of a lattice's amplitude, against 0.68 for random places. Of its 35 N atoms, the lower lead bonds to 2 and the upper to 5. Other samples, in r²SCAN: 14.3 (0.21 J/m² higher) and 15.5 (0.47 J/m² higher).", "r²SCAN": 15.7, "PBEsol": 14.1, "LAK": 19.4, "PBEsol+SOC": 14.8}, {"member": "one sheet of graphene", "note": "4:10:4 cells of IrAl:C:IrAl, with their closest rows (zigzag in the sheet) 6° apart and strains of up to 1.4%.", "r²SCAN": 149.0, "PBEsol": 138.0, "LAK": 149.0, "PBEsol+SOC": 268.0}], "agreement": {"margin": 0.02, "all methods": {"on_each_member's_sign": {"agree": 10, "disagree": 0}, "on_each_pair's_order": {"agree": 42, "disagree": 3}}, "PBEsol against r²SCAN": {"on_each_member's_sign": {"agree": 10, "disagree": 0}, "on_each_pair's_order": {"agree": 44, "disagree": 1}, "mean_difference": -83.7, "mean_absolute_difference_as_percent_of_the_mean_size": 58.8, "mean_absolute_difference_in_changes_between_members_as_percent_of_their_mean_size": 64.4}, "LAK against r²SCAN": {"on_each_member's_sign": {"agree": 10, "disagree": 0}, "on_each_pair's_order": {"agree": 45, "disagree": 0}, "mean_difference": 126.0, "mean_absolute_difference_as_percent_of_the_mean_size": 88.9, "mean_absolute_difference_in_changes_between_members_as_percent_of_their_mean_size": 98.1}, "PBEsol+SOC against r²SCAN": {"on_each_member's_sign": {"agree": 8, "disagree": 0}, "on_each_pair's_order": {"agree": 25, "disagree": 3}, "mean_difference": 15.5, "mean_absolute_difference_as_percent_of_the_mean_size": 54.3, "mean_absolute_difference_in_changes_between_members_as_percent_of_their_mean_size": 83.3}}}, {"quantity": "the work of adhesion (the least, where several interfaces were parted), in J/m²", "methods_and_checks": ["Plane-wave DFT, at 0 K, with the other methods as single points. Works of adhesion missed our lab check, on 12 similar pairs, nearly all with Cu. Clean cells at 0 K differed from the measurements, most of which were made hot, by 99% of their size on average (10 too high)."], "members": [{"member": "4 atomic planes of Ru(0001)", "note": "5:10:5 cells of IrAl:Ru:IrAl, with their closest rows 0° apart and strains of up to 3.2%.", "r²SCAN": 4.13, "PBEsol": 4.4, "RPBE": 3.44}, {"member": "4 atomic planes of Ta(110)", "note": "4:6:4 cells of IrAl:Ta:IrAl, with their closest rows 16° apart and strains of up to 3.1%.", "r²SCAN": 4.27, "PBEsol": 4.34, "RPBE": 3.61}, {"member": "4 atomic planes of TiN(001)", "note": "7:10:7 cells of IrAl:TiN:IrAl, with their closest rows of metal atoms 9° apart and strains of up to 0.6%.", "r²SCAN": 1.51, "PBEsol": 1.52, "RPBE": 0.94}, {"member": "7 atomic planes of N-terminated TiN(111)", "note": "6:10:6 cells of IrAl:TiN:IrAl, with their closest rows of metal atoms 19° apart and strains of up to 1.3%.", "r²SCAN": 1.91, "PBEsol": 2.42, "RPBE": 1.27}, {"member": "7 atomic planes of N-terminated rock-salt TaN(111)", "note": "8:12:8 cells of IrAl:TaN:IrAl, with their closest rows of metal atoms 7° apart and strains of up to 3.2%. At the TaN's face with the lower IrAl, 8 of the outer plane's 12 Ta atoms in a repeat lie 1.8 to 2.2 Å out from their sites, beyond the outer N plane's mean height. So that face is N-terminated only as it was cut. Beneath that N plane, one level of the TaN is crossed by only 12 Ta–N bonds under 2.6 Å, for the crystal's 36. At the TaN's face with the upper IrAl, 7 of the outer plane's 12 Ta atoms in a repeat lie 1.8 to 2.3 Å out from their sites, beyond the outer N plane's mean height. So that face is N-terminated only as it was cut. Beneath that N plane, one level of the TaN is crossed by only 15 Ta–N bonds under 2.6 Å, for the crystal's 36. In single points by PBEsol, a form with whole crystals is lower. The TaN is partly rebuilt, with its atoms 0.6 Å from its crystal's sites on average, and up to 2.3 Å. Its work is counted to the lower of two forms of the bare TaN, rebuilt or as cut, and so needn't be that of a quick cleavage. No cut within the TaN was tried, though one through its thinned Ta plane may well be weaker.", "r²SCAN": 1.2, "PBEsol": 0.76, "RPBE": 0.84}, {"member": "7 atomic planes of Ta-terminated rock-salt TaN(111)", "note": "8:12:8 cells of IrAl:TaN:IrAl, with their closest rows of metal atoms 7° apart and strains of up to 3.2%. The TaN is buckled or distorted, with its atoms 0.3 Å from its crystal's sites on average, and up to 0.7 Å. These values are for the TaN's ideal Ta face. The lowest form that we found with N moved out from beneath such a face (1 N at the upper face, where each plane has 12 sites) is 0.14 J/m² higher in r²SCAN (3% of that interface's work).", "r²SCAN": 4.5, "PBEsol": 4.65, "RPBE": 3.84}, {"member": "7 atomic planes of Ti-terminated TiN(111)", "note": "6:10:6 cells of IrAl:TiN:IrAl, with their closest rows of metal atoms 19° apart and strains of up to 1.3%.", "r²SCAN": 4.17, "PBEsol": 4.3, "RPBE": 3.57}, {"member": "one sheet of graphene", "note": "4:10:4 cells of IrAl:C:IrAl, with their closest rows (zigzag in the sheet) 6° apart and strains of up to 1.4%.", "r²SCAN+rVV10": 0.45, "rev-vdW-DF2": 0.38, "vdW-DF-cx": 0.42}], "agreement": {"margin": 0.05, "all methods": {"on_each_member's_sign": {"agree": 8, "disagree": 0}, "on_each_pair's_order": {"agree": 18, "disagree": 2, "too_close_to_tell": 1}}, "PBEsol against r²SCAN": {"on_each_member's_sign": {"agree": 7, "disagree": 0}, "on_each_pair's_order": {"agree": 18, "disagree": 1, "too_close_to_tell": 2}, "mean_difference": 0.1, "mean_absolute_difference_as_percent_of_the_mean_size": 7.3, "mean_absolute_difference_in_changes_between_members_as_percent_of_their_mean_size": 19.5}, "RPBE against r²SCAN": {"on_each_member's_sign": {"agree": 7, "disagree": 0}, "on_each_pair's_order": {"agree": 19, "disagree": 0, "too_close_to_tell": 2}, "mean_difference": -0.597, "mean_absolute_difference_as_percent_of_the_mean_size": 19.3, "mean_absolute_difference_in_changes_between_members_as_percent_of_their_mean_size": 7.0}}}, {"quantity": "the least rigid work of separation that was found, in J/m²", "methods_and_checks": ["Plane-wave DFT, at 0 K, with the other methods as single points. Each quenched film is another random sample. In our first ten, a film's three samples spanned a median 19% in resistance, and 5% (but up to 42%) in rigid work. So a difference of that size between members may be chance, however well the methods agree on it. The stack is parted at the weakest rigid cut that was found, which may run through the film, along one of its faces or just inside a lead. The rigid work of separation leaves each half's atoms as they were. Works of adhesion missed our lab check, on 12 similar pairs, nearly all with Cu. Clean cells at 0 K differed from the measurements, most of which were made hot, by 99% of their size on average (10 too high)."], "members": [{"member": "about 10 Å of melt-quenched TaN", "note": "The film is disordered, apart from any layering: in its most ordered slice of 16 heavy atoms, the strongest Bragg peak off the normal has 0.79 of a lattice's amplitude, against 0.69 for random places. Of its 32 N atoms, the lower lead bonds to 1 and the upper to 1. The cut leaves the film whole, and tears 6 Al + 6 Ir from the upper lead. Other samples, in r²SCAN: 3.48 and 3.84.", "r²SCAN": 4.24, "PBEsol": 4.36, "RPBE": 3.51}, {"member": "about 10 Å of melt-quenched TiN", "note": "The film is disordered, apart from any layering: in its most ordered slice of 16 heavy atoms, the strongest Bragg peak off the normal has 0.80 of a lattice's amplitude, against 0.68 for random places. Of its 35 N atoms, the lower lead bonds to 2 and the upper to 5. The cut parts the whole film cleanly from the upper lead. Other samples, in r²SCAN: 3.16 and 3.49.", "r²SCAN": 3.3, "PBEsol": 3.44, "RPBE": 2.64}], "agreement": {"margin": 0.05, "all methods": {"on_each_member's_sign": {"agree": 2, "disagree": 0}, "on_each_pair's_order": {"agree": 1, "disagree": 0}}, "PBEsol against r²SCAN": {"on_each_member's_sign": {"agree": 2, "disagree": 0}, "on_each_pair's_order": {"agree": 1, "disagree": 0}, "mean_difference": 0.13, "mean_absolute_difference_as_percent_of_the_mean_size": 3.4, "mean_absolute_difference_in_changes_between_members_as_percent_of_their_mean_size": 2.1}, "RPBE against r²SCAN": {"on_each_member's_sign": {"agree": 2, "disagree": 0}, "on_each_pair's_order": {"agree": 1, "disagree": 0}, "mean_difference": -0.695, "mean_absolute_difference_as_percent_of_the_mean_size": 18.4, "mean_absolute_difference_in_changes_between_members_as_percent_of_their_mean_size": 7.4}}}]}